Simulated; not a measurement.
{"property": "formation energy and charge levels of a defect in a 2D semiconductor or insulator", "host": "monolayer SnS₂ (1T)", "formula": "SnS2", "defect": "Mn on a site of Sn", "symbol": "Mn_Sn", "series": ["Atoms on a site of Sn, in monolayer SnS₂, with what is put in changing", "Monolayers with Mn on the site of a cation, with the host changing"], "method": "Plane-wave PAW DFT in our DFT code, on a free-standing monolayer that repeats only in its plane, with no symmetry and no vibrations. r²SCAN+rVV10 made 87 rough relaxations in a cell of 36 sites at one k-point, from different sites, remade bonds, random moves and net spins, and from the lowest neutral shapes among 120 relaxations in a learned potential. The search had no starts from the learned potential PET-MAD. In 3,051 other cases its starts gave a neutral form over 0.1 eV (4% of a typical gap) below the other first starts' in 1.0%, and such a form of another defect in 2.4%. That test covered only neutral states. r²SCAN+rVV10 relaxed the lowest few at each charge in the main cell of 108 sites at Γ, and HSE06, which has no dispersion here, relaxed the lowest few of those, and each charge's shape at the next. r²SCAN+rVV10 also tried HSE06's lowest. rev-vdW-DF2 relaxed only r²SCAN+rVV10's lowest, or failing that HSE06's. Each of these three functionals has its own lattice, which is held. Forces were brought under 0.025 eV/Å. The charges from −2 to +2 were tried. The screened hybrid is a single point on HSE06's structure. It is r²SCAN with a share of exact exchange that follows the sheet's calculated screening, from 13% at short range to 100% at long range. Spin–orbit coupling is only in the values that name it, which are single points with any moment along the normal. Each listed charge's lowest state in the main cell was tested by our DFT code's search for lower electronic states. A charged cell is corrected to a lone defect by our own form of the dielectric-slab correction (after Komsa and others, Phys. Rev. X 4, 031044), with r²SCAN+rVV10's static polarisabilities and the far atoms' potentials. VASP 6.6.1 repeated r²SCAN+rVV10's structures as single points.", "lab_check_and_known_error": "This kind missed its lab check for levels, sites and ionisation energies, and passed it for the type of doping. The levels were measured by tunnelling in Mo and W dichalcogenides on substrates, while these sheets are free, and are themselves uncertain by 0.1 to 0.35 eV. With spin–orbit shifts added, HSE06's one-electron levels missed 21 measured depths by 0.30 eV on average (14% of the gap, against a mark of 10%), mostly by being shallower, and ordered 87% of clearly different pairs rightly. Its charge transition levels missed 12 by 0.29 eV (15%), the screened hybrid's by 0.27 (14%), and both ordered only 55% rightly. HSE06 had the measured type of doping in 24 of 26 cases, and the site, shape or spin in 10 of 14, some of them measured on thicker crystals, and two hosts' ionisation energies missed by 3% on average. Before doubtful measurements were set aside those were 25 of 29, 10 of 15 and, for three hosts, 6%. No formation energy was checked against a measurement. In r²SCAN+rVV10, and mostly in Mo and W dichalcogenides, a cell about twice as large moved formation energies and levels by 0.02 eV on average (under 1% of the mean energy or gap), though a shallow carrier's can move by 0.2. In that functional VASP repeated 49 formation energies to 0.02 eV on average (0.7% of their mean size), and 99 levels to under 0.01 eV (0.3% of the gap). In 59 cases from across this kind, a search with three times the starts found an HSE06 state that was over 0.1 eV lower (4% of a typical gap) at 10 of 195 charges, by up to 0.85 eV, though at none in a Mo or W dichalcogenide.", "definitions": "A defect counts as named while its guests stay near their sites and no other atom leaves its own by most of a bond. Other defects of the same atoms, such as swaps, weren't searched in full. Charge transition levels are thermodynamic, between the lowest shapes and spins found at each charge, and include the weakly screened energy of charging a sheet in vacuum. Of the band gaps, only the screened hybrid's and G₀W₀'s have that energy too, so a level just beyond another method's edge (a negative depth) can be inside a free sheet's gap. The screened hybrid's depths can be a few tenths of an eV too large, as its gap is mostly wider than G₀W₀'s and lacks spin–orbit coupling. A substrate or a dielectric would narrow the gap, and make donors and acceptors shallower. A carrier spreads over the cell if its mean weight on the outer half of the atoms is over 60% of that on all. A charge that is only such a carrier isn't counted, and a method that doesn't hold a charge has no value for its levels. A defect that is positive at mid-gap acts as a donor, and one that is negative as an acceptor, while a neutral one may still be a deep trap. There two charges are given where a level lies within 0.1 eV, and a neutral defect's spread carrier counts as given up. The screening length is 2π times the in-plane polarisability. One-electron levels are Kohn–Sham eigenvalues above that method's valence band, aligned by the far atoms with no charge correction. They're among the ten bands on either side of the last filled one, less those that spread over the cell. Without spin or spin–orbit coupling each holds two electrons. HSE06's solid reservoirs have r²SCAN+rVV10's cells, which are scaled to its own minimum unless they hold layers, chains or molecules. In a limit that is rich in one of the host's elements, the monolayer sets the other's, and no further compound is considered. A method in which the monolayer is unstable against its elements has no such limits. Heights count from the bent sheet, and nearest atoms are in Å from the defect's middle, with z along the normal. Moments are Hirshfeld's. A small v is a vacancy.", "notes": ["The functionals differ over magnetic metals, and HSE06 suits them least, so formation energies from metallic Mn are less sure, though the levels don't rest on that. In HSE06, r²SCAN+rVV10 and rev-vdW-DF2 that metal has 4.0, 2.8 and 0.5 μB, and a cohesion of 2.3, 3.3 and 4.0 eV an atom.", "In HSE06 the charge +2 is stable over less than 0.15 eV, which is within the method's error.", "In the screened hybrid the charge +1 is stable over less than 0.15 eV, which is within the method's error."], "host_values": {"lattice_constants_Å": {"HSE06": [3.66], "r²SCAN+rVV10": [3.655], "rev-vdW-DF2": [3.683]}, "bonds_in_HSE06_Å": {"Sn–S": [2.56]}, "band_gap_eV": {"HSE06": 2.52, "screened hybrid": 3.58, "r²SCAN+rVV10": 1.95, "rev-vdW-DF2": 1.48, "r²SCAN+rVV10 with spin–orbit coupling": 1.96, "G₀W₀ from r²SCAN, on HSE06's structure": 3.38}, "valence_band_from_the_vacuum_eV": {"HSE06": -7.44, "screened hybrid": -8.03, "r²SCAN+rVV10": -7.11, "rev-vdW-DF2": -6.95, "r²SCAN+rVV10 with spin–orbit coupling": -7.11}, "static_screening_length_in_r²SCAN+rVV10_Å": 46.2, "carriers_trapped_by_the_perfect_sheet": {"about": "In the same cells and methods, the sheet with no defect was searched for a pair of holes or of electrons that traps itself, from joined atoms and broken bonds, and in HSE06 for a single carrier, from a few distortions. A positive depth means that they are lower trapped than in the band, and a negative one that the state is metastable. No barrier to trapping was calculated, and none of this was checked against a measurement.", "states": [{"carriers": "two holes", "structure_in_HSE06": "Of the host's atoms, these have drawn together: S–S from 3.66 to 2.11 Å. Of the host's atoms, these have drawn apart: S–Sn from 2.56 to 3.73 Å and S–Sn from 2.56 to 3.74 Å. The sheet bends by 0.2 Å across the cell.", "transition": "(+2/0)", "above_the_valence_band_eV": {"HSE06": 0.08, "screened hybrid": 0.51, "r²SCAN+rVV10": -0.37}}]}, "formation_energy_eV_per_formula_unit": {"HSE06": -1.36, "r²SCAN+rVV10": -1.38, "rev-vdW-DF2": -1.11}}, "formation_energy_when_neutral_eV": {"from α-Mn and α-Sn": {"HSE06": -0.36, "r²SCAN+rVV10": -0.6, "rev-vdW-DF2": -0.15, "r²SCAN+rVV10 in VASP": -0.61}, "on the two limits": "They are lower bounds, since a guest's own compounds with the host's elements may form first, which can raise them by several eV.", "Sn-rich, with Mn from α-Mn": {"HSE06": -0.36, "r²SCAN+rVV10": -0.6, "rev-vdW-DF2": -0.15}, "S-rich, with Mn from α-Mn": {"HSE06": -1.71, "r²SCAN+rVV10": -1.98, "rev-vdW-DF2": -1.26}}, "charge_with_the_Fermi_level_at_mid_gap": {"HSE06": "0", "screened hybrid": "0", "r²SCAN+rVV10": "0", "rev-vdW-DF2": "0"}, "charges_stable_within_the_gap": {"HSE06": [2, 1, 0, -1], "screened hybrid": [2, 1, 0, -1, -2]}, "charge_transition_levels": [{"transition": "(+2/+1)", "caution": "Some of these results are doubtful; see the notes after them.", "from_the_vacuum_eV": {"HSE06": -7.24, "screened hybrid": -7.23, "r²SCAN+rVV10": -6.84, "rev-vdW-DF2": -6.59, "r²SCAN+rVV10 with spin–orbit coupling": -6.84, "r²SCAN+rVV10 in VASP": -6.85}, "above_the_valence_band_eV": {"HSE06": 0.2, "screened hybrid": 0.79, "r²SCAN+rVV10": 0.27, "rev-vdW-DF2": 0.35, "r²SCAN+rVV10 with spin–orbit coupling": 0.27}, "below_the_conduction_band_eV": {"HSE06": 2.33, "screened hybrid": 2.79, "r²SCAN+rVV10": 1.68, "rev-vdW-DF2": 1.13, "r²SCAN+rVV10 with spin–orbit coupling": 1.69}, "notes_on_the_results": {"caution": ["In HSE06 the perfect sheet's own level for trapped holes is deeper than this one or within 0.2 eV of it, so in this step the defect holds them little better, if at all. At the charge +1 the carrier is lower when spread over the cell in r²SCAN+rVV10, where a higher state that holds it is counted."]}}, {"transition": "(+1/0)", "caution": "Some of these results are doubtful; see the notes after them.", "from_the_vacuum_eV": {"HSE06": -6.91, "screened hybrid": -7.22, "r²SCAN+rVV10": -7.57, "rev-vdW-DF2": -7.56, "r²SCAN+rVV10 with spin–orbit coupling": -7.56, "r²SCAN+rVV10 in VASP": -7.58}, "above_the_valence_band_eV": {"HSE06": 0.53, "screened hybrid": 0.81, "r²SCAN+rVV10": -0.46, "rev-vdW-DF2": -0.61, "r²SCAN+rVV10 with spin–orbit coupling": -0.45}, "below_the_conduction_band_eV": {"HSE06": 2.0, "screened hybrid": 2.77, "r²SCAN+rVV10": 2.41, "rev-vdW-DF2": 2.1, "r²SCAN+rVV10 with spin–orbit coupling": 2.41}, "notes_on_the_results": {"caution": ["At the charge +1 the carrier is lower when spread over the cell in r²SCAN+rVV10, where a higher state that holds it is counted."]}}, {"transition": "(0/-1)", "from_the_vacuum_eV": {"HSE06": -5.71, "screened hybrid": -5.69, "r²SCAN+rVV10": -5.29, "rev-vdW-DF2": -5.07, "r²SCAN+rVV10 with spin–orbit coupling": -5.29, "r²SCAN+rVV10 in VASP": -5.29}, "above_the_valence_band_eV": {"HSE06": 1.74, "screened hybrid": 2.34, "r²SCAN+rVV10": 1.82, "rev-vdW-DF2": 1.88, "r²SCAN+rVV10 with spin–orbit coupling": 1.82}, "below_the_conduction_band_eV": {"HSE06": 0.79, "screened hybrid": 1.24, "r²SCAN+rVV10": 0.13, "rev-vdW-DF2": -0.39, "r²SCAN+rVV10 with spin–orbit coupling": 0.14}}, {"transition": "(-1/-2)", "from_the_vacuum_eV": {"HSE06": -4.75, "screened hybrid": -4.74, "r²SCAN+rVV10": -4.36, "r²SCAN+rVV10 with spin–orbit coupling": -4.36, "r²SCAN+rVV10 in VASP": -4.36}, "above_the_valence_band_eV": {"HSE06": 2.69, "screened hybrid": 3.29, "r²SCAN+rVV10": 2.76, "r²SCAN+rVV10 with spin–orbit coupling": 2.75}, "below_the_conduction_band_eV": {"HSE06": -0.17, "screened hybrid": 0.29, "r²SCAN+rVV10": -0.8, "r²SCAN+rVV10 with spin–orbit coupling": -0.8}}], "agreement_of_the_methods": "HSE06, r²SCAN+rVV10 and rev-vdW-DF2 agree on the sign of the formation energy from the elements, and span 0.45 eV, or 75% of the largest. HSE06, screened hybrid, r²SCAN+rVV10 and rev-vdW-DF2 agree on its charge at mid-gap. From the vacuum, the 4 functionals' (+2/+1) levels span 0.65 eV, or 26% of HSE06's gap. From the vacuum, the 4 functionals' (+1/0) levels span 0.66 eV, or 26% of HSE06's gap. From the vacuum, the 4 functionals' (0/-1) levels span 0.64 eV, or 25% of HSE06's gap. From the vacuum, the 3 functionals' (-1/-2) levels span 0.39 eV, or 15% of HSE06's gap.", "states": [{"charge": 2, "method": "HSE06", "net_spin_μB": 3, "structure": "One Mn lies 0.05 Å sideways from a site of Sn, with 6 S at 2.35 (×4), 2.38 and 2.44 Å. Of the host's atoms, these have drawn together: S–S from 3.66 to 2.02 Å. Of the host's atoms, these have drawn apart: S–Sn from 2.56 to 3.70 Å (×2).", "largest_moments_μB": ["Mn 3.44", "S -0.14", "S -0.13", "S -0.13", "S -0.07"], "Bader_charges_e": ["Mn +1.33"], "one_electron_levels_in_the_gap_eV": {"HSE06": ["1.83: up, empty, 65% on S, 30% on Mn", "1.92: up, empty, 73% on S, 23% on Mn", "2.27: down, empty, 57% on S, 30% on Sn, 13% on Mn", "2.38: down, empty, 60% on S, 32% on Sn, 8% on Mn"], "r²SCAN+rVV10 with spin–orbit coupling": ["1.49 (×2): empty", "1.51: empty", "1.62: empty", "1.90: empty"]}, "charge_correction_eV": 2.38, "nearest_atoms": ["Mn 0.00 0.00 -0.01", "S 1.53 -0.28 1.75", "S 0.52 1.47 1.75", "S 0.11 -1.94 -1.34", "S -1.62 1.06 -1.34", "S -1.70 -0.98 1.33", "S 1.78 1.03 -1.33", "Sn -1.80 -3.15 -0.04", "Sn -3.63 0.01 -0.04", "Sn 2.01 3.18 0.00", "Sn 3.76 0.15 0.00", "Sn -1.99 3.29 -0.26", "Sn 1.86 -3.37 -0.25"]}, {"charge": 1, "method": "HSE06", "net_spin_μB": 4, "structure": "One Mn lies 0.07 Å sideways from a site of Sn, with 6 S at 2.38 (×4), 2.63 and 2.71 Å. Of the host's atoms, these have drawn together: S–S from 3.66 to 2.02 Å. Of the host's atoms, these have drawn apart: S–Sn from 2.56 to 3.67 Å and S–Sn from 2.56 to 3.69 Å.", "largest_moments_μB": ["Mn 3.99", "S -0.12", "S -0.12", "S 0.07", "S 0.06"], "Bader_charges_e": ["Mn +1.33"], "one_electron_levels_in_the_gap_eV": {"HSE06": ["0.08: up, filled, 92% on S, 7% on Sn", "0.62: up, filled, 78% on S, 18% on Mn", "2.15: up, empty, 71% on S, 25% on Mn, 5% on Sn", "0.06: down, filled, 92% on S, 7% on Sn"], "r²SCAN+rVV10 with spin–orbit coupling": ["0.09 (×2): filled", "0.93: filled", "1.73: empty"]}, "charge_correction_eV": 0.6, "nearest_atoms": ["Mn 0.00 0.00 -0.06", "S 0.61 1.52 1.67", "S 1.62 -0.24 1.67", "S 0.08 -1.99 -1.37", "S -1.69 1.06 -1.37", "S -1.84 -1.06 1.49", "S 1.98 1.14 -1.51", "Sn -1.81 -3.10 0.06", "Sn -3.59 -0.01 0.06", "Sn 3.77 0.19 -0.10", "Sn 2.05 3.17 -0.11", "Sn 1.84 -3.34 -0.28", "Sn -1.98 3.27 -0.29"], "next_states_found": [{"higher_by_eV": {"HSE06": 0.05}, "net_spin_μB": 4, "structure": "One S lies 0.28 Å outwards and 1.04 Å sideways from a site of S, with 1 S at 2.05 Å, 1 Mn at 2.35 Å and 1 Sn at 2.86 Å. From it, that site's other neighbours are 1 Sn at 3.90 Å. One Mn lies 0.08 Å along the normal and 0.08 Å sideways from a site of Sn, with 6 S at 2.35 (×2), 2.44, 2.48, 2.55 and 2.69 Å. Those two sites are 2.56 Å apart. Of the host's atoms, these have drawn apart: S–Sn from 2.56 to 3.58 Å."}, {"higher_by_eV": {"HSE06": 0.59}, "net_spin_μB": 2, "structure": "One Mn lies 0.12 Å sideways from a site of Sn, with 6 S at 2.36 (×2), 2.38 (×2) and 2.41 (×2) Å. Around a taken site of Sn, S–S has closed from 3.59 to 3.08 Å. Its moments are opposed (a broken-symmetry state), so this isn't a true gap between multiplets."}]}, {"charge": 0, "method": "HSE06", "net_spin_μB": 3, "structure": "One Mn lies on a site of Sn, with 6 S at 2.41 Å.", "largest_moments_μB": ["Mn 3.50", "S -0.10", "S -0.10", "S -0.10", "S -0.10", "S -0.10", "S -0.10"], "Bader_charges_e": ["Mn +1.38"], "one_electron_levels_in_the_gap_eV": {"HSE06": ["2.13 (×2): up, empty, 68% on S, 29% on Mn"], "r²SCAN+rVV10 with spin–orbit coupling": ["1.71 (×2): empty", "1.80 (×2): empty"]}, "nearest_atoms": ["Mn 0.00 0.00 0.00", "S 1.71 0.99 -1.38", "S 0.00 -1.97 -1.38", "S -1.71 0.99 -1.38", "S 1.71 -0.99 1.39", "S -1.71 -0.99 1.39", "S 0.00 1.97 1.39", "Sn -1.81 3.14 0.00", "Sn 3.62 0.00 0.00", "Sn 1.81 3.14 0.00", "Sn -3.62 0.00 0.00", "Sn 1.81 -3.14 0.00", "Sn -1.81 -3.14 0.00"], "next_states_found": [{"higher_by_eV": {"HSE06": 0.73}, "net_spin_μB": 5, "structure": "One Mn lies 0.24 Å along the normal from a site of Sn, with 6 S at 2.51 (×2), 2.60, 2.62 (×2) and 2.64 Å. Of the host's atoms, these have drawn together: S–S from 3.66 to 2.09 Å. Of the host's atoms, these have drawn apart: S–Sn from 2.56 to 3.69 Å and S–Sn from 2.56 to 3.72 Å. The sheet bends by 0.2 Å across the cell."}, {"higher_by_eV": {"HSE06": 1.42}, "net_spin_μB": 3, "structure": "One Mn lies 0.13 Å along the normal and 0.10 Å sideways from a site of Sn, with 6 S at 2.33, 2.35 (×2), 2.38, 2.67 and 2.75 Å. Of the host's atoms, these have drawn together: S–S from 3.66 to 2.07 Å. Of the host's atoms, these have drawn apart: S–Sn from 2.56 to 3.17 Å and S–Sn from 2.56 to 3.68 Å. The sheet bends by 0.2 Å across the cell. Its moments are opposed (a broken-symmetry state), so this isn't a true gap between multiplets."}]}, {"charge": -1, "method": "HSE06", "net_spin_μB": 4, "structure": "One Mn lies on a site of Sn, with 6 S at 2.42 (×4) and 2.70 (×2) Å.", "largest_moments_μB": ["Mn 3.99", "S 0.07", "S 0.07", "S -0.06", "S -0.06", "S -0.06", "S -0.06"], "Bader_charges_e": ["Mn +1.38"], "one_electron_levels_in_the_gap_eV": {"HSE06": ["0.03: up, filled, 93% on S", "0.87: up, filled, 80% on S, 17% on Mn", "2.42: up, empty, 64% on S, 32% on Mn", "0.17: down, filled, 92% on S, 6% on Sn"], "r²SCAN+rVV10 with spin–orbit coupling": ["0.04 (×2): filled", "0.17: filled", "0.22: filled", "1.27: filled"]}, "charge_correction_eV": 0.61, "nearest_atoms": ["Mn 0.00 0.00 0.00", "S 1.72 -1.05 1.35", "S -1.72 1.05 -1.35", "S 1.72 1.05 -1.35", "S -1.72 -1.05 1.35", "S 0.00 2.19 1.57", "S 0.00 -2.19 -1.58", "Sn 3.58 0.00 0.00", "Sn -3.58 0.00 0.00", "Sn 1.77 3.14 0.12", "Sn -1.77 -3.14 -0.12", "Sn -1.77 3.14 0.12", "Sn 1.77 -3.14 -0.12"], "next_states_found": [{"higher_by_eV": {"HSE06": 0.71}, "net_spin_μB": 2, "structure": "One Mn lies on a site of Sn, with 6 S at 2.40 (×4) and 2.41 (×2) Å."}]}, {"charge": -2, "method": "HSE06", "net_spin_μB": 5, "structure": "One Mn lies on a site of Sn, with 6 S at 2.63 Å.", "largest_moments_μB": ["Mn 4.55", "S 0.05", "S 0.05", "S 0.05", "S 0.05", "S 0.05", "S 0.05"], "Bader_charges_e": ["Mn +1.30"], "one_electron_levels_in_the_gap_eV": {"HSE06": ["0.10 (×3): up, filled, 92% on S, 7% on Sn", "0.12 (×2): up, filled, 92% on S, 8% on Sn", "0.18 (×2): up, filled, 92% on S, 8% on Sn", "1.23 (×2): up, filled, 74% on S, 23% on Mn", "0.14 (×3): down, filled, 93% on S, 6% on Sn", "0.17 (×2): down, filled, 91% on S, 7% on Sn", "0.21 (×2): down, filled, 91% on S, 8% on Sn"], "r²SCAN+rVV10 with spin–orbit coupling": ["0.00: filled", "0.05 (×2): filled", "0.13 (×6): filled", "0.18 (×4): filled", "0.24 (×3): filled", "0.25: filled", "1.66 (×2): filled"]}, "charge_correction_eV": 2.44, "nearest_atoms": ["Mn 0.00 0.00 0.00", "S 1.89 1.09 -1.46", "S 0.00 -2.18 -1.47", "S -1.89 1.09 -1.47", "S -1.89 -1.09 1.47", "S 0.00 2.18 1.47", "S 1.89 -1.09 1.47", "Sn -1.79 3.10 0.00", "Sn 1.79 -3.10 0.00", "Sn 1.79 3.10 0.00", "Sn -1.79 -3.10 0.00", "Sn -3.58 0.00 0.00", "Sn 3.58 0.00 0.00"]}], "lowest_neutral_shapes_of_the_search": [{"method": "r²SCAN+rVV10, roughly, in the small cell", "above_the_lowest_eV": 0.0, "net_spin_μB": 3, "structure": "One Mn lies on a site of Sn, with 6 S at 2.40 Å."}, {"method": "r²SCAN+rVV10, roughly, in the small cell", "above_the_lowest_eV": 1.38, "net_spin_μB": 5, "structure": "One Mn lies on a site of Sn, with 6 S at 2.40 (×4) and 2.67 (×2) Å."}, {"method": "r²SCAN+rVV10, roughly, in the small cell", "above_the_lowest_eV": 1.74, "net_spin_μB": 5, "structure": "One Mn lies 0.17 Å along the normal and 0.05 Å sideways from a site of Sn, with 6 S at 2.49 (×2), 2.55 (×2) and 2.60 (×2) Å. Of the host's atoms, these have drawn together: S–S from 3.66 to 2.11 Å. Of the host's atoms, these have drawn apart: S–Sn from 2.57 to 3.65 Å and S–Sn from 2.57 to 3.66 Å."}], "run_times": ["r²SCAN+rVV10 single point in our DFT code (36 atoms): 12 s on 4 vCPUs (AMD EPYC).", "r²SCAN+rVV10 rough relaxations of the search, up to eight in turn, in our DFT code, 21 runs (36 atoms): 36 to 871 s each on 4 vCPUs (AMD EPYC 9755).", "relaxations with a learned potential, and not DFT (36 atoms): 2 s on one shared H100.", "r²SCAN+rVV10 single point in our DFT code, 7 runs (108 atoms): 27 to 158 s each on 16 vCPUs (AMD EPYC, AMD EPYC 9755, Intel Xeon 6975P-C).", "r²SCAN+rVV10 relaxation in our DFT code, 10 runs (108 atoms): 157 to 424 s each on 16 vCPUs (AMD EPYC 9755, Intel Xeon 6975P-C, Intel Xeon Platinum 8375C).", "HSE06 single point in our DFT code (108 atoms): 14 s on one H100.", "HSE06 relaxation in our DFT code, 22 runs (108 atoms): 15 to 44 s each on one H100.", "HSE06 search for a lower electronic state in our DFT code, 5 runs (108 atoms): 32 to 42 s each on one H100.", "r²SCAN+rVV10 search for a lower electronic state in our DFT code, 5 runs (108 atoms): 331 to 353 s each on 16 vCPUs (AMD EPYC 9755, Intel Xeon Platinum 8375C).", "screened hybrid single point in our DFT code (108 atoms): 26 s on one H200.", "screened hybrid single point with a search for a lower electronic state in our DFT code, 5 runs (108 atoms): 74 to 83 s each on one H100.", "rev-vdW-DF2 single point in our DFT code (108 atoms): 23 s on 16 vCPUs (AMD EPYC).", "rev-vdW-DF2 relaxation with a search for a lower electronic state in our DFT code, 5 runs (108 atoms): 222 to 482 s each on 16 vCPUs (AMD EPYC 9755, Intel Xeon 6975P-C, Intel Xeon Platinum 8488C).", "r²SCAN+rVV10 spin–orbit single point in our DFT code (108 atoms): 13 s on one H200.", "r²SCAN+rVV10 spin–orbit single point with a search for a lower electronic state in our DFT code, 5 runs (108 atoms): 25 to 57 s each on one H100."]}